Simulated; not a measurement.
{"formula": "FeSO4·2H2O", "space_group": "Pccn", "property": "phonon spectrum", "method": {"name": "harmonic phonons by finite displacements in r²SCAN+U", "program": "Our DFT code for the forces and phonopy 4.13 for the interpolation, with our own scripts for the force constants and sums", "known_error": "In our tests of r²SCAN, 11 of 136 crystals with a measured structure had an imaginary mode, and in 7 crystals whose lowest mode was at 20i to 73i cm⁻¹, VASP's lay within 9 cm⁻¹ of it."}, "notes": ["The force constants are from frozen waves at 8 distinct wavevectors, on a superlattice that is at least 11 Å across.", "The LO–TO splitting is from Born charges and ε∞ found by perturbation theory in our DFT code with PBEsol+U, on the crystal as relaxed in PBEsol+U, with a U of 3.5 eV on Fe, so the longitudinal modes and the highest frequency are less sure than the rest.", "The optical frequencies at Γ are without the shift of the longitudinal modes.", "The zone's boundary is listed only where a wave doubles the cell.", "The dispersion's lines are in the reciprocal axes of the conventional cell, and run from Γ up to the wave that doubles the primitive cell. A point with * is interpolated, which is least sure for the lowest branches, and can make a real mode imaginary. At ζ = 0 the longitudinal modes have their shift for that direction. Only the lowest and the highest modes are listed, and … stands for the rest.", "A negative frequency is an imaginary one.", "Wavevectors q are in the reciprocal axes of the conventional cell.", "The remaining notes are on the crystal's structure and ground state.", "In our tests on oxides, the gap in r²SCAN with a U missed measured ones by 0.5 eV on average, and was about as often too wide as too narrow.", "r²SCAN+U can choose the wrong magnetic order, or give one to a crystal that really has none."], "caution": "Some of these results are doubtful; see the notes after them.", "structure": {"cell": {"a": 5.879, "b": 8.548, "c": 8.866}, "sites": [["Fe", "4a", 0, 0, 0], ["H", "8e", 0.0865, 0.6467, 0.0028], ["H", "8e", 0.1358, 0.5937, 0.1699], ["S", "4c", 0.25, 0.25, 0.2318], ["O", "8e", 0.0508, 0.2071, 0.1359], ["O", "8e", 0.1896, 0.1137, 0.8251], ["O", "8e", 0.1894, 0.5879, 0.0671]], "relaxed_in": "r²SCAN+U (U = 2.5 eV on Fe)", "starting_structure": "a calculated one from the Materials Cloud three-dimensional crystals database, as copied in the data set Massive Atomic Diversity"}, "values": {"has_imaginary_modes": true, "most_imaginary_frequency_cm-1": -214, "most_imaginary_at": "Γ", "highest_frequency_cm-1": 3776, "optical_frequencies_at_gamma_cm-1": [-214, -203, -167, -141, 86, 88, 97, 105, 106, 111, 112, 113, 116, 116, 119, 121, 126, 132, 147, 151, 154, 154, 154, 165, 167, 168, 170, 175, 178, 179, 181, 183, 186, 188, 198, 198, 198, 199, 199, 208, 210, 216, 216, 217, 225, 232, 234, 237, 242, 245, 247, 249, 261, 301, 310, 317, 357, 366, 368, 382, 387, 418, 418, 428, 432, 438, 444, 450, 452, 454, 462, 471, 476, 481, 518, 538, 545, 554, 571, 572, 576, 585, 587, 589, 593, 596, 601, 605, 621, 632, 632, 636, 638, 646, 663, 663, 663, 663, 666, 667, 688, 983, 983, 985, 988, 1045, 1050, 1051, 1057, 1071, 1098, 1116, 1141, 1154, 1159, 1175, 1201, 1617, 1617, 1624, 1624, 1625, 1632, 1637, 1647, 3583, 3585, 3588, 3588, 3589, 3593, 3597, 3599, 3750, 3751, 3753, 3753, 3753, 3755, 3766, 3769], "highest_longitudinal_frequency_at_gamma_cm-1": 3776, "frequencies_at_zone_boundary_cm-1": {"q = (0, 0, 1/2)": [-213, -213, -141, -141, 55, 55, 62, 62, 80, 80, 99, 99, 105, 105, 111, 111, 125, 125, 125, 125, 135, 135, 153, 153, 155, 155, 164, 164, 169, 169, 174, 174, 183, 183, 184, 184, 195, 195, 201, 201, 201, 201, 208, 208, 216, 216, 222, 222, 236, 236, 245, 245, 249, 249, 263, 263, 312, 312, 331, 331, 367, 367, 386, 386, 419, 419, 433, 433, 439, 439, 449, 449, 457, 457, 476, 476, 494, 494, 542, 542, 567, 567, 580, 580, 583, 583, 593, 593, 597, 597, 621, 621, 630, 630, 637, 637, 654, 654, 657, 657, 667, 667, 689, 689, 986, 986, 988, 988, 1048, 1048, 1054, 1054, 1095, 1095, 1144, 1144, 1177, 1177, 1183, 1183, 1620, 1620, 1626, 1626, 1626, 1626, 1642, 1642, 3584, 3584, 3589, 3589, 3590, 3590, 3604, 3604, 3752, 3752, 3753, 3753, 3759, 3759, 3773, 3773], "q = (1/2, 1/2, 0)": [-183, -183, -39, -39, 11, 11, 60, 60, 87, 87, 87, 87, 114, 114, 117, 117, 127, 127, 128, 128, 133, 133, 147, 147, 159, 159, 162, 162, 164, 164, 172, 172, 177, 177, 182, 182, 188, 188, 200, 200, 208, 208, 214, 214, 217, 217, 225, 225, 232, 232, 235, 235, 238, 238, 248, 248, 324, 324, 338, 338, 361, 361, 393, 393, 409, 409, 421, 421, 430, 430, 448, 448, 452, 452, 474, 474, 483, 483, 531, 531, 564, 564, 580, 580, 594, 594, 605, 605, 606, 606, 624, 624, 624, 624, 636, 636, 648, 648, 660, 660, 670, 670, 683, 683, 983, 983, 985, 985, 1057, 1057, 1077, 1077, 1081, 1081, 1130, 1130, 1151, 1151, 1195, 1195, 1622, 1622, 1624, 1624, 1633, 1633, 1641, 1641, 3586, 3586, 3588, 3588, 3589, 3589, 3604, 3604, 3752, 3752, 3752, 3752, 3759, 3759, 3761, 3761], "q = (1/2, 1/2, 1/2)": [-183, -183, -13, -13, 47, 47, 58, 58, 87, 87, 97, 97, 112, 112, 118, 118, 122, 122, 124, 124, 138, 138, 142, 142, 146, 146, 152, 152, 156, 156, 173, 173, 177, 177, 185, 185, 190, 190, 201, 201, 211, 211, 213, 213, 222, 222, 223, 223, 225, 225, 227, 227, 244, 244, 261, 261, 327, 327, 335, 335, 360, 360, 393, 393, 411, 411, 420, 420, 437, 437, 438, 438, 451, 451, 472, 472, 485, 485, 530, 530, 562, 562, 585, 585, 598, 598, 603, 603, 604, 604, 624, 624, 625, 625, 639, 639, 652, 652, 661, 661, 662, 662, 686, 686, 985, 985, 985, 985, 1064, 1064, 1072, 1072, 1101, 1101, 1116, 1116, 1153, 1153, 1189, 1189, 1624, 1624, 1630, 1630, 1630, 1630, 1635, 1635, 3588, 3588, 3589, 3589, 3589, 3589, 3601, 3601, 3756, 3756, 3756, 3756, 3757, 3757, 3758, 3758], "q = (1/2, 0, 0)": [-148, -148, -146, -146, 68, 68, 70, 70, 93, 93, 93, 93, 98, 98, 107, 107, 117, 117, 122, 122, 128, 128, 135, 135, 155, 155, 158, 158, 171, 171, 175, 175, 186, 186, 192, 192, 195, 195, 197, 197, 210, 210, 211, 211, 212, 212, 218, 218, 230, 230, 230, 230, 245, 245, 255, 255, 319, 319, 332, 332, 375, 375, 378, 378, 422, 422, 428, 428, 430, 430, 447, 447, 466, 466, 470, 470, 494, 494, 499, 499, 578, 578, 583, 583, 594, 594, 597, 597, 607, 607, 609, 609, 632, 632, 636, 636, 646, 646, 667, 667, 674, 674, 676, 676, 983, 983, 985, 985, 1058, 1058, 1066, 1066, 1106, 1106, 1127, 1127, 1168, 1168, 1170, 1170, 1620, 1620, 1623, 1623, 1636, 1636, 1639, 1639, 3587, 3587, 3587, 3587, 3592, 3592, 3604, 3604, 3751, 3751, 3753, 3753, 3758, 3758, 3761, 3761], "q = (1/2, 0, 1/2)": [-148, -148, -148, -148, 70, 70, 70, 70, 92, 92, 92, 92, 104, 104, 104, 104, 121, 121, 121, 121, 140, 140, 140, 140, 165, 165, 165, 165, 173, 173, 173, 173, 180, 180, 180, 180, 197, 197, 197, 197, 209, 209, 209, 209, 216, 216, 216, 216, 229, 229, 229, 229, 248, 248, 248, 248, 324, 324, 324, 324, 377, 377, 377, 377, 426, 426, 426, 426, 436, 436, 436, 436, 467, 467, 467, 467, 496, 496, 496, 496, 584, 584, 584, 584, 593, 593, 593, 593, 609, 609, 609, 609, 638, 638, 638, 638, 651, 651, 651, 651, 678, 678, 678, 678, 985, 985, 985, 985, 1069, 1069, 1069, 1069, 1113, 1113, 1113, 1113, 1168, 1168, 1168, 1168, 1624, 1624, 1624, 1624, 1635, 1635, 1635, 1635, 3587, 3587, 3587, 3587, 3596, 3596, 3596, 3596, 3756, 3756, 3756, 3756, 3758, 3758, 3758, 3758], "q = (0, 1/2, 0)": [-140, -140, -78, -78, 54, 54, 56, 56, 87, 87, 99, 99, 103, 103, 108, 108, 119, 119, 123, 123, 127, 127, 150, 150, 167, 167, 170, 170, 177, 177, 181, 181, 181, 181, 185, 185, 194, 194, 197, 197, 200, 200, 208, 208, 217, 217, 223, 223, 236, 236, 237, 237, 239, 239, 257, 257, 300, 300, 372, 372, 377, 377, 380, 380, 421, 421, 436, 436, 437, 437, 448, 448, 476, 476, 479, 479, 490, 490, 505, 505, 572, 572, 582, 582, 589, 589, 591, 591, 605, 605, 616, 616, 627, 627, 646, 646, 657, 657, 658, 658, 668, 668, 677, 677, 983, 983, 987, 987, 1048, 1048, 1056, 1056, 1087, 1087, 1137, 1137, 1165, 1165, 1211, 1211, 1617, 1617, 1624, 1624, 1632, 1632, 1642, 1642, 3587, 3587, 3589, 3589, 3596, 3596, 3596, 3596, 3752, 3752, 3752, 3752, 3755, 3755, 3766, 3766], "q = (0, 1/2, 1/2)": [-118, -118, -118, -118, 69, 69, 69, 69, 80, 80, 80, 80, 97, 97, 97, 97, 125, 125, 125, 125, 148, 148, 148, 148, 158, 158, 158, 158, 179, 179, 179, 179, 186, 186, 186, 186, 199, 199, 199, 199, 205, 205, 205, 205, 221, 221, 221, 221, 234, 234, 234, 234, 246, 246, 246, 246, 327, 327, 327, 327, 375, 375, 375, 375, 429, 429, 429, 429, 442, 442, 442, 442, 477, 477, 477, 477, 493, 493, 493, 493, 579, 579, 579, 579, 589, 589, 589, 589, 611, 611, 611, 611, 642, 642, 642, 642, 650, 650, 650, 650, 676, 676, 676, 676, 986, 986, 986, 986, 1053, 1053, 1053, 1053, 1116, 1116, 1116, 1116, 1185, 1185, 1185, 1185, 1621, 1621, 1621, 1621, 1637, 1637, 1637, 1637, 3587, 3587, 3587, 3587, 3596, 3596, 3596, 3596, 3753, 3753, 3753, 3753, 3762, 3762, 3762, 3762]}, "dispersion_cm-1": {"(ζ, 0, 0)": {"ζ = 0": [-214, -188, -167, -141, 0, 0, 0, 86, 88, 98, 105, 106, 111, 111, 113, 116, 116, "…", 3753, 3753, 3755, 3766, 3769], "ζ = 1/4*": [-194, -174, -155, -132, 45, 46, 67, 85, 85, 97, 97, 99, 103, 107, 114, "…", 3753, 3755, 3757, 3764, 3766], "ζ = 1/2": [-148, -148, -146, -146, 68, 68, 70, 70, 93, 93, 93, 93, 98, 98, 107, 107, 117, 117, 122, 122, 128, 128, 135, 135, 155, 155, 158, 158, 171, 171, "…", 3604, 3604, 3751, 3751, 3753, 3753, 3758, 3758, 3761, 3761]}, "(0, ζ, 0)": {"ζ = 0": [-203, -167, -141, -45, 0, 0, 0, 86, 91, 97, 106, 111, 111, 113, 116, 116, 119, "…", 3753, 3755, 3756, 3766, 3769], "ζ = 1/4*": [-180, -152, -123, -49, 28, 31, 54, 76, 86, 92, 97, 104, 105, 108, 115, "…", 3753, 3755, 3756, 3765, 3768], "ζ = 1/2": [-140, -140, -78, -78, 54, 54, 56, 56, 87, 87, 99, 99, 103, 103, 108, 108, 119, 119, 123, 123, 127, 127, 150, 150, 167, 167, 170, 170, 177, 177, "…", 3596, 3596, 3752, 3752, 3752, 3752, 3755, 3755, 3766, 3766]}, "(0, 0, ζ)": {"ζ = 0": [-214, -203, -167, -141, 0, 0, 0, 86, 88, 97, 105, 106, 111, 112, 113, 116, 116, "…", 3753, 3755, 3766, 3769, 3776], "ζ = 1/4*": [-214, -208, -157, -138, 28, 32, 56, 81, 81, 90, 91, 97, 102, 108, 116, "…", 3755, 3755, 3763, 3770, 3775], "ζ = 1/2": [-213, -213, -141, -141, 55, 55, 62, 62, 80, 80, 99, 99, 105, 105, 111, 111, 125, 125, 125, 125, 135, 135, 153, 153, 155, 155, 164, 164, 169, 169, "…", 3604, 3604, 3752, 3752, 3753, 3753, 3759, 3759, 3773, 3773]}}, "density_of_states": {"bin_width_cm-1": 200, "percent_of_modes": [24, 17, 17, 11, 3, 8, 0, 0, 6, 0, 0, 0, 0, 0, 0, 0, 0, 5, 6], "percent_imaginary": 2.8}, "mean_frequency_cm-1": null, "zero_point_energy_meV_per_atom": null, "vibrational_entropy_J_per_K_mol_atoms": null, "isochoric_heat_capacity_J_per_K_mol_atoms": null}, "ground_state": {"method": "r²SCAN+U", "program": "our DFT code", "energy_above_hull_meV_per_atom": 21, "magnetic_order": "antiferromagnetic"}, "notes_on_the_results": {"notes": ["There are imaginary modes at 8 of the 8 wavevectors that were calculated. The lowest calculated mode is 214i cm⁻¹ at Γ. It has 56% of its kinetic energy on H and 42% on O. H moves furthest. So the crystal would distort at 0 K, unless zero-point motion prevents it. Heat can make such a structure stable, which harmonic phonons can't show.", "The sums over the modes don't count as values, since they need every mode to be real. With every imaginary mode, which is 2.8% of all, taken as a real one of the same size, the sums over the zone give a mean frequency of 857 cm⁻¹, a zero-point energy of 159.4 meV per atom, and at 298 K an entropy of 15.9 and a heat capacity of 14.6 J/(K·mol of atoms). The lowest gap in the spectrum runs from 393 to 409 cm⁻¹.", "The forces are those of its calculated antiferromagnetic order at 0 K."]}, "run_times": {"this_property": ["Our DFT code, r²SCAN+U single point, 174 runs (spin-polarised): from 21 s (48 atoms, 32 k-points) to 3.7 min (96 atoms, 16 k-points) on 16 vCPUs, summing to 5.2 h.", "Our DFT code, PBEsol+U single point, 3 runs (48 atoms, spin-polarised): from 13 s (24 k-points) to 42 s (90 k-points) on 16 vCPUs (Intel Xeon), summing to 74 s.", "Our DFT code, PBEsol+U search for the lowest filling of the orbitals (48 atoms, 8 k-points, spin-polarised, light settings): 1.9 min on 4 vCPUs (Intel Xeon).", "Our DFT code, PBEsol+U relaxation (48 atoms, 24 k-points, spin-polarised, 10 steps): 67 s on 16 vCPUs (Intel Xeon).", "Our DFT code, PBEsol+U single point with band energies, 2 runs (48 atoms, 90 k-points, spin-polarised): 40 s (bands at 6 k-points) and 61 s (bands at 46 k-points) on 16 vCPUs (Intel Xeon).", "Our DFT code, PBEsol+U DFPT permittivity and Born charges with their ground state (48 atoms, 24 k-points, further k-points of its own for the field's response, spin-polarised): 5.8 min on 16 vCPUs (Intel Xeon).", "phonopy, phonon spectrum and thermal properties from given force constants (48 atoms): 22 s on 4 vCPUs (AMD EPYC).", "phonopy, phonon density of states from given force constants (48 atoms): 6 s on 4 vCPUs (AMD EPYC).", "phonopy, phonon dispersion from given force constants (48 atoms): 3 s on 4 vCPUs (AMD EPYC).", "Together these used 86 vCPU-hours."]}}